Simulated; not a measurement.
{"formula": "RaSrBr4", "space_group": "R-3m", "property": "relaxed structure and formation energy", "method": {"name": "r²SCAN+rVV10", "program": "dft", "known_error": "On compounds with a large volume per atom in our tests, it missed measured formation enthalpies by 0.06 eV per atom and volumes by 1.7% on average."}, "notes": ["A learned potential took the relaxation's first steps, and DFT finished it. No distortion of lower symmetry was looked for, except any that an order of spins or orbitals brings, so the crystal may be unstable against one.", "The values with spin–orbit coupling rest on a further run, with no atom moved. All the others leave it out.", "The hull is built from a list of measured and predicted phases of these elements, in the same method. Most of those were relaxed by a learned potential and then loosely by DFT, which in a few left the potential's cell as it was.", "A label such as Br1 counts that element's sites, in the structure's order.", "The formation energy is relative to bcc Ra, fcc Sr (ferromagnetic in r²SCAN+rVV10, unlike the real metal; the moments lower that metal by about 8 meV per Sr atom) and solid Br₂.", "Our list of phases has no other structure of this formula, so none was compared.", "Nearly all the compounds of Ra from which the hull is built are copies of like elements' compounds, so a missing competing phase is likelier than usual.", "Radium has no stable isotope, so this crystal is radioactive.", "The gap of a halide in r²SCAN+rVV10 is typically 25 to 35% too narrow, by our tests."], "structure": {"cell": {"a": 5.391, "c": 26.189}, "sites": [["Ra", "3a", 0, 0, 0], ["Sr", "3b", 0, 0, 0.5], ["Br", "6c", 0, 0, 0.1302], ["Br", "6c", 0, 0, 0.3802]], "relaxed_in": "r²SCAN+rVV10", "before_relaxation": {"source": "a guess, made by putting other elements into another crystal's structure, with its cell estimated from like compounds, by learned potentials and a fit to DFT's volumes", "space_group": "R-3m", "cell": {"a": 5.417, "c": 26.567}, "sites": [["Ra", "3a", 0, 0, 0], ["Sr", "3b", 0, 0, 0.5], ["Br", "6c", 0, 0, 0.1307], ["Br", "6c", 0, 0, 0.3808]]}}, "values": {"formation_energy_eV_per_atom": -2.434, "energy_above_hull_meV_per_atom": 36, "cohesive_energy_eV_per_atom": 4.03, "band_gap_eV": 4.66, "gap_is_direct": false, "least_direct_gap_eV": 4.99, "density_g_per_cm3": 4.79, "volume_Å3_per_atom": 36.62, "magnetic_order": "none", "formation_energy_with_spin_orbit_eV_per_atom": -2.43, "band_gap_with_spin_orbit_eV": 4.65, "least_direct_gap_with_spin_orbit_eV": 4.82, "dimensions_of_bonding": 3, "is_polar": false, "nearest_neighbours_Å": {"Sr–Br": 3.14, "Ra–Br": 3.35}, "neighbours": {"Ra": "8 Br (6 at 3.35 and 2 at 3.41 Å) [RaBr₈ cube]", "Sr": "8 Br (2 at 3.14 and 6 at 3.26 Å) [SrBr₈ cube]", "Br1": "3 Sr at 3.26 Å and 1 Ra at 3.41 Å", "Br2": "1 Sr at 3.14 Å and 3 Ra at 3.35 Å"}, "lowest_mixture_of_other_formulas": [{"formula": "Ra2SrBr6", "space_group": "P-62m", "share_of_atoms": 0.75, "formation_energy_eV_per_atom": -2.486, "structure_is_by_analogy": true}, {"formula": "SrBr2", "space_group": "P4/n", "share_of_atoms": 0.25, "formation_energy_eV_per_atom": -2.424, "structure_is_from": "the Materials Project"}], "energy_above_that_mixture_meV_per_atom": 36}, "notes_on_the_results": {"notes": ["Through its 8 Br, Ra shares edges with 6 Ra and 6 Sr. Through its 8 Br, Sr shares edges with 6 Ra and 6 Sr.", "The relaxed crystal is itself among the listed phases, one built by analogy with a form of BaSrBr₄.", "No moments survive from a start with parallel spins.", "The band gap is indirect, from the zone-boundary point k = (0, 0.5, 1) to Γ. The least direct gap lies at Γ. Here k is in the reciprocal axes of the conventional cell."]}, "run_times": {"relaxation_and_ground_state": ["The learned potential PET-MAD, first guess at the structure, which DFT may not use (6 atoms): 17 s on 4 vCPUs (AMD EPYC).", "r²SCAN+rVV10 single point, 2 runs (6 atoms): 9 s (32 k-points) and 21 s (49 k-points, spin-polarised) on 4 vCPUs (AMD EPYC).", "r²SCAN+rVV10 relaxation (6 atoms, 49 k-points, 9 steps): 59 s on 4 vCPUs (AMD EPYC).", "r²SCAN+rVV10 relaxation (6 atoms, 196 k-points, 2 steps): 14 s on 16 vCPUs (Intel Xeon).", "r²SCAN+rVV10 single point with band energies, 2 runs (6 atoms, 49 k-points): 10 s (bands at 36 k-points) and 10 s (bands at 8 k-points) on 4 vCPUs (AMD EPYC).", "r²SCAN+rVV10+SOC single point with band energies (6 atoms, 32 k-points, bands at 9 k-points): 30 s on 4 vCPUs (AMD EPYC).", "Together these used 14 vCPU-minutes."]}}